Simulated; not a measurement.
{"formula": "SrNiPdSb2", "space_group": "P4/nmm", "property": "orbital make-up of the electronic states", "method": {"name": "r²SCAN, with Löwdin's projections of the states", "program": "our DFT code", "known_error": "In our tests on 61 crystals, our DFT code and VASP agreed within 0.05 eV on a centre and 1 point on a share nine times in ten, but another choice of orbitals often changes a share by 10 to 60% of itself, and typically moves a centre by 0.1 eV, or by 0.3 for an early metal's d and 0.7 for a metal's p."}, "notes": ["Our DFT code projects the states on free atoms' orbitals, made orthogonal by Löwdin's method, and our own script averages over energy, so counts and shares are approximate.", "A shell's centre is the mean energy of the middle 80% of its filled states, over all its element's atoms, and its marks are the means around their 10% and 90% points. Its count includes its share of the bonds, so a formally empty shell has one too.", "Energies are from the Fermi level, and states are counted down to −12 eV, or −17 for Sb 5s and Sb 5p. A shell may have gaps between its marks, so its centre is a mean and needn't be a level. Weight in a distant band can pull a mark far out, and the centre too.", "Densities of states are of both spins, and are converged to about 5%, except beside narrow peaks and in dips. Those at the Fermi level are averaged over about 0.1 eV, so beside a steep edge they take in its tail.", "The rest of the states lies in shells that aren't named, such as most elements' outer s, or in no orbital, as between the atoms. Most metals' empty p shells aren't projected on, so their neighbours' counts and shares take in part of that weight.", "The empty d shell of Sr is projected on for the shares, and not for the counts.", "The d shell of Sr is wide enough to take in part of the neighbours' states, so its weight at the Fermi level can be too high.", "These states are calculated without spin–orbit coupling, which would split Sb 5p."], "values": {"filled_shells": {"Ni 3d": {"electrons_per_atom": 9.0, "centre_eV": -1.64, "lower_mark_eV": -3.0, "upper_mark_eV": -0.7}, "Pd 4d": {"electrons_per_atom": 9.4, "centre_eV": -3.42, "lower_mark_eV": -4.9, "upper_mark_eV": -1.8}, "Sb 5s": {"electrons_per_atom": 1.7, "centre_eV": -9.78, "lower_mark_eV": -11.4, "upper_mark_eV": -4.1}, "Sb 5p": {"electrons_per_atom": 3.8, "centre_eV": -3.45, "lower_mark_eV": -5.7, "upper_mark_eV": -0.7}}, "states_at_the_fermi_level_per_eV_per_atom": 0.52, "mean_states_per_eV_per_atom_in_ranges_from_the_fermi_level": {"−1.5 to 0 eV": 0.92, "−0.3 to 0 eV": 0.57, "0 to 0.3 eV": 0.46, "0 to 1.5 eV": 0.35}, "shares_at_the_fermi_level_percent": {"Sb 5p": 34, "Ni 3d": 32, "Sr 4d": 15, "Pd 4d": 8, "Sb 5s": 4, "the rest": 7}, "states_at_the_fermi_level_per_eV_per_atom_of_its_element": {"Sr 4d": 0.39, "Ni 3d": 0.82, "Pd 4d": 0.22, "Sb 5s": 0.051, "Sb 5p": 0.44}}, "structure": {"origin_choice": 2, "cell": {"a": 4.549, "c": 10.745}, "sites": [["Sr", "2c", 0.25, 0.25, 0.2358], ["Ni", "2a", 0.75, 0.25, 0], ["Pd", "2c", 0.25, 0.25, 0.6387], ["Sb", "2b", 0.75, 0.25, 0.5], ["Sb", "2c", 0.25, 0.25, 0.8882]], "relaxed_in": "r²SCAN", "starting_structure": "a calculated one from the Open Quantum Materials Database"}, "ground_state": {"method": "r²SCAN", "program": "our DFT code", "energy_above_hull_meV_per_atom": 31, "magnetic_order": "none"}, "notes_on_the_results": {"notes": ["Within 1.5 eV of the Fermi level the density of states, per eV and atom and averaged over about 0.1 eV, is highest (2.47) at the lower end of that range. Within 1.5 eV of the Fermi level it is lowest (0.18) at the upper end of that range."]}, "run_times": {"this_property": ["Our DFT code, r²SCAN single point with density of states, 2 runs (10 atoms, 256 k-points, 1,350-point k-mesh for the density of states): 22 to 28 s each on 16 vCPUs (AMD EPYC).", "Of these, the runs added for the analysis of the shells (methods run: r²SCAN) used 5.9 vCPU-minutes.", "Of these, the runs added for the analysis of the Fermi level (methods run: r²SCAN) used 7.5 vCPU-minutes.", "A calculation may also rest on runs that weren't added for it."]}}